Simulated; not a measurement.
{"reaction": "[Pt(C₂H₇NO)(H₂O)₂]²⁺ + C₂H₇NO ⇌ [Pt(C₂H₇NO)₂]²⁺ + 2 H₂O", "what": "Binding of C₂H₇NO, to give Pt(II) with 2 × ethanolamine, at a net charge of +2", "ligand": {"name": "ethanolamine", "as_a_neutral_molecule": "C₂H₇NO", "SMILES_without_its_movable_protons,_and_with_its_donors_numbered": "[NH2:1]CC[O-:2]"}, "about": "An equilibrium in water at 25 °C and infinite dilution, of the sort that decides what wet etches, cleans and polishes dissolve and keep in solution. A complex here has one central atom, and is given in its lowest form found, with whatever number of bound waters that has. Ions and ligands are crossed to fill series, so many of these species would really precipitate, polymerise or react further, or form too slowly to be seen, and none of that is considered.", "series": ["Binding of C₂H₇NO, to give M(II) with 2 × ethanolamine, at a net charge of +2", "Binding of L, with a charge of 0, to give Pt(II) with 2 × L, at a net charge of +2", "Binding of C₂H₇NO, to give Pt(II) with n × ethanolamine, at a net charge of +2"], "method": {"solvent": "There are two models of the water, both inside a continuum. The fuller one gives each solute 12 explicit outer waters, beyond any that are bound to its centre. The other has no outer waters. The continuum has no hydrogen bonds, and hydrates small or highly charged ions too weakly, so without outer waters a reaction that neutralises charge is often too favourable by many powers of ten.", "structures": "The learned potential OrbMol-v2, with a cheap continuum and corrections from DFT, searched the number of bound waters, the donors, the protons' places, the shape and the conformation. The lowest forms were then relaxed in B3LYP-D4 by PySCF, in C-PCM water with SMD's radii, with def2-SVP on H to F, def2-TZVP on heavier atoms (less the main groups' f functions), and diffuse functions on N, chalcogens and halogens. They were ranked by their free energy in ωB97M-V, the main method, less 8 kJ/mol for each bound water, which is our estimate of its gain from outer waters. The lowest was given outer waters, as were any close second and any likely form with one or two more bound waters, which may last only among outer ones. The lowest of those was then taken, by that method and the potential's vibrations, or by DFT's own where those were in doubt. It's used in every method. The model with no outer waters uses the form from which that cluster was begun, which needn't be its own lowest. Except under its clusters, a species is described below as it is with no outer waters.", "outer_waters": "The learned potential searched about 250 arrangements of the outer waters on that form, and B3LYP-D4 relaxed the whole of the likeliest cluster in which the solute keeps its protons and ligands. Its vibrations are from one-sided differences of DFT's forces, less the potential's estimate of their anharmonic error. A solute X has the chemical potential of X(H₂O)₁₂, less that of (H₂O)₁₂ at a twelfth of the liquid's concentration. One minimum so stands for the liquid's many arrangements. Bound waters may come off as it relaxes, which leaves more than 12 outer ones, and those further ones are subtracted at water's own chemical potential. The solute's conformation isn't searched again among the waters, so it may keep an inner hydrogen bond that they would really open. A free ligand, or an ion with only water's ligands, usually has the mean of two or three independent searches. Any CCSD(T) value with outer waters is ωB97M-V's, plus what CCSD(T) changes in the reaction without them, in which each proton is for this counted as H₃O⁺ less H₂O. There is none if a species has another form among the waters.", "free_energies": "All methods share the terms for nuclear motion: a rigid rotor with B3LYP-D4's unscaled harmonic vibrations, from differences of its forces, with Grimme's free-rotor entropy for modes under about 100 cm⁻¹. Small imaginary wavenumbers, which waters' nearly free turns often give, count as real. The terms include the spin's multiplicity and the symmetry number, which for a complex and its clusters is that of its donors on the nearest ideal polyhedron, halved if it's chiral and its ligand isn't. A linear complex has the whole molecule's, if that is larger. Other forms, conformers and orbital degeneracy aren't counted. Solutes are at 1 mol/L, and water is the pure liquid.", "energies": "Final energies are single points by PySCF, in the def2-TZVPD basis with density fitting, in SMD's continuum of water at 25 °C, with SMD18's radii for Br and I and at least 2 Å for each metal. Elements past Kr have def2's scalar-relativistic core potentials, and there is no other relativity, no spin–orbit coupling and no counterpoise correction. The second continuum is C-PCM, with 1.2 times the van der Waals radii (1.32 Å for H, and at least 2.4 Å for metals) and no surface tensions. The values in a vacuum are on the same structures. There most ions with two or more negative charges don't bind their last electrons, which only the basis holds in. CCSD(T) is a composite estimate of its basis limit in a vacuum, with ωB97M-V's solvation energy added: Hartree–Fock in quadruple zeta, MP2's correlation extrapolated from triple and quadruple zeta (both by PySCF), and Psi4's DLPNO-CCSD(T) less its local MP2 in triple zeta, with its normal cut-offs, but for a tight one on pairs and looser ones on triples. The bases are jun-cc-pV(n+d)Z for H, B to F and Al to Cl, cc-pwCVnZ for the d block, and aug-cc-pwCVnZ less its highest diffuse shell for the heavier p block, with core potentials from Cu on. The d block's outer cores and the heavier p block's d shells are correlated, and other cores are frozen. On 14 small reactions of ours, the local approximation was 0.014 eV (0.6% of their mean size) from canonical CCSD(T) on average, and at most 0.04 eV (3%), and bound every complex a little too weakly.", "water": "With outer waters, a water molecule's chemical potential is the step from (H₂O)₁₂ to (H₂O)₁₃, by the means of about 16 searches of each. Without them, it's that of one molecule in the continuum, at 55.34 mol/L.", "properties": "Charges, spins and Wiberg's bond orders are of ωB97M-V's orbitals in SMD, in intrinsic atomic orbitals that are built on the free atoms' Hartree–Fock orbitals. The frontier levels are that calculation's too, where the lowest empty one is often a diffuse state, and the dipole is about the centre of mass.", "tests": "Of 464 species that were searched again with twice the starts, 13 came out over 14 kJ/mol lower with outer waters, which is 2.5 powers of ten in a constant, and 13 as much higher. The largest fall was 25 kJ/mol. Of 925 searches of outer waters on ions that had several, 1 ended over 25 kJ/mol above their middle one, or the lower of two. Such a stray is left out, but wouldn't be noticed in a complex with a ligand, which nearly always has only one. In 189 reactions with no outer waters, ωB97M-V/def2-QZVPPD was 2.9 kJ/mol from the main method on average (4.2% of their free energies' mean size). In 189 reactions with no outer waters, ωB97M-V by Psi4 was 0.9 kJ/mol from the main method on average (1.3% of their free energies' mean size).", "runs": "The runs below include those on rival forms, whose warnings needn't apply to the forms that are used."}, "results": [{"model": "with 12 outer waters", "equation": "[Pt(C₂H₇NO)(H₂O)₂]²⁺ + C₂H₇NO ⇌ [Pt(C₂H₇NO)₂]²⁺ + 2 H₂O", "known_error": "Against 553 binding constants that were measured, or follow from measured constants, ωB97M-V's values with 12 outer waters were 2.5 powers of ten off on average (50% of their mean size), with a mean error of +1.8. The other methods' average misses were: PBE0-D3(BJ) 3.3, r²SCAN-D4 2.9, CCSD(T) 2.5 (on 131). Between like-charged cases that differ only in the ion or the ligand, the 2741 changes were off by 67% of their measured mean size, and 92% of the 1754 of a power of ten or more had the right sign. Within one oxidation state, the 2708 changes were off by 67% of their measured mean size, and 92% of the 1736 of a power of ten or more had the right sign. The check of ωB97M-V, whose marks were 2 powers of ten, 50% and 85%, was missed. For the 172 with a ligand that we class, like this one, as binding by two donors, the mean error was +2.3, with a standard deviation of 1.8. For the 78 with this case's charges, the mean error was +2.4, with a standard deviation of 1.8. Too few have this ion or this ligand to give an error for those.", "scatter": "Independent searches of one solute's outer waters scatter by about 6 kJ/mol, which here is a standard deviation of about 1.5 in the value.", "log₁₀ K of binding": {"ωB97M-V": 11.9, "PBE0-D3(BJ)": 12.0, "r²SCAN-D4": 10.4, "CCSD(T)": 14.1}, "agreement": "The 4 methods agree in sign, and span 3.7, or 31% of ωB97M-V's value. They share the structures and the model of the water, whose errors aren't in that spread."}, {"model": "with no outer waters", "equation": "[Pt(C₂H₇NO)(H₂O)₂]²⁺ + C₂H₇NO ⇌ [Pt(C₂H₇NO)₂]²⁺ + 2 H₂O", "known_error": "Against 553 binding constants that were measured, or follow from measured constants, ωB97M-V's values with no outer waters were 9.3 powers of ten off on average (185% of their mean size), with a mean error of +9.3. The other methods' average misses were: PBE0-D3(BJ) 10.0, r²SCAN-D4 10.1, LC-ωPBE-D3(BJ) 10.4, CCSD(T) 9.1 (on 188). Between like-charged cases that differ only in the ion or the ligand, the 2741 changes were off by 121% of their measured mean size, and 93% of the 1754 of a power of ten or more had the right sign. Within one oxidation state, the 2708 changes were off by 120% of their measured mean size, and 93% of the 1736 of a power of ten or more had the right sign. The check of ωB97M-V, whose marks were 2 powers of ten, 50% and 85%, was missed. For the 172 with a ligand that we class, like this one, as binding by two donors, the mean error was +9.8, with a standard deviation of 4.6. For the 78 with this case's charges, the mean error was +4.3, with a standard deviation of 3.5. Too few have this ion or this ligand to give an error for those.", "log₁₀ K of binding": {"ωB97M-V": 16.9, "PBE0-D3(BJ)": 18.1, "r²SCAN-D4": 17.7, "LC-ωPBE-D3(BJ)": 18.4, "CCSD(T)": 19.0}, "agreement": "The 5 methods agree in sign, and span 2.1, or 12% of ωB97M-V's value. They share the structures and the model of the water, whose errors aren't in that spread.", "in_another_continuum": {"ωB97M-V in C-PCM": 19.5}}], "free_energy's_parts_kJ_per_mol": {"ωB97M-V energy in a vacuum": -143.4, "ωB97M-V SMD solvation": 48.1, "B3LYP-D4 nuclear motion, with spin and symmetry": -0.9, "total with no outer waters": -96.2, "ωB97M-V change to the model with outer waters": 28.2, "total with 12 outer waters": -68.0}, "species": [{"species": "[Pt(C₂H₇NO)(H₂O)₂]²⁺", "spin": "singlet", "spins_tried": ["singlet"], "coordination_number": 4, "shape": "square planar", "opposite_each_other": ["H₂O and alcohol OH of C₂H₇NO", "H₂O and amine N of C₂H₇NO"], "bonds_to_the_centre": [{"donor": "amine N of C₂H₇NO", "B3LYP-D4_lengths_Å": [2.025], "ωB97M-V_bond_orders": [0.53]}, {"donor": "alcohol OH of C₂H₇NO", "B3LYP-D4_lengths_Å": [2.041], "ωB97M-V_bond_orders": [0.38]}, {"donor": "H₂O", "B3LYP-D4_lengths_Å": [2.049, 2.09], "ωB97M-V_bond_orders": [0.36, 0.3]}], "ωB97M-V_charges_e": {"Pt": 0.89, "C₂H₇NO": 0.64, "H₂O, on average": 0.23}, "the_ligands'_movable_protons_are_on": {"alcohol O, bound to the centre": 1}, "most_positive_proton": {"on": "O", "ωB97M-V_charge_e": 0.458, "B3LYP-D4_bond_length_Å": 0.976}, "ωB97M-V_levels_eV": {"highest filled": -10.088, "lowest empty": 0.316}, "ωB97M-V_dipole_D": 3.61, "ωB97M-V_SMD_solvation_energy_kJ_per_mol": -888.5, "CCSD_T1_diagnostic": 0.0138, "B3LYP-D4_zero_point_energy_kJ_per_mol": 407.2, "symmetry_number": 1, "searched": {"relaxations by the learned potential": 352, "constitutions ranked by DFT": 17, "forms that DFT began to relax": 8}, "other_forms": [{"form": "[Pt(C₂H₇NO)(H₂O)₃]²⁺", "spin": "singlet", "shape": "square planar", "donors": {"amine N of C₂H₇NO": 1, "H₂O": 3}, "the_ligands'_movable_protons_are_on": {"alcohol O": 1}, "free_energy_above_it_with_no_outer_waters_kJ_per_mol": {"ωB97M-V": 9.4, "PBE0-D3(BJ)": 5.2, "r²SCAN-D4": 3.6, "LC-ωPBE-D3(BJ)": 10.7}}], "forms_compared_with_outer_waters": {"about": "Each is from its own search, and as DFT left it. Their free energies are by ωB97M-V and the learned potential's vibrations, and are unsure by about 10 kJ/mol. ", "forms": [{"form": "[Pt(C₂H₇NO)(H₂O)₂]²⁺", "spin": "singlet", "shape": "square planar", "donors": {"amine N of C₂H₇NO": 1, "alcohol OH of C₂H₇NO": 1, "H₂O": 2}, "the_ligands'_movable_protons_are_on": {"alcohol O, bound to the centre": 1}, "free_energy_kJ_per_mol": 0}, {"form": "[Pt(C₂H₇NO)(H₂O)₃]²⁺", "spin": "singlet", "shape": "square planar", "donors": {"amine N of C₂H₇NO": 1, "H₂O": 3}, "the_ligands'_movable_protons_are_on": {"alcohol O": 1}, "free_energy_kJ_per_mol": 15}]}, "its_clusters_with_outer_waters": [{"hydrogen_bonds_given_to_the_outer_waters": 7, "hydrogen_bonds_taken_from_them": 1, "ωB97M-V_charge_on_them_e": 0.57, "B3LYP-D4_bonds_to_the_centre_Å": {"amine N of C₂H₇NO": [2.033], "alcohol OH of C₂H₇NO": [2.045], "H₂O": [2.04, 2.08]}, "ωB97M-V_chemical_potential_less_that_with_no_outer_waters_kJ_per_mol": -50.8}]}, {"species": "C₂H₇NO", "spin": "singlet", "the_ligands'_movable_protons_are_on": {"alcohol O": 1}, "most_positive_proton": {"on": "O", "ωB97M-V_charge_e": 0.397, "B3LYP-D4_bond_length_Å": 0.97}, "ωB97M-V_most_negative_donor's_charge_e": -0.72, "ωB97M-V_levels_eV": {"highest filled": -9.259, "lowest empty": 1.244}, "ωB97M-V_dipole_D": 1.69, "ωB97M-V_SMD_solvation_energy_kJ_per_mol": -39.8, "CCSD_T1_diagnostic": 0.0097, "B3LYP-D4_zero_point_energy_kJ_per_mol": 255.5, "symmetry_number": 1, "searched": {"relaxations by the learned potential": 132, "constitutions ranked by DFT": 2, "forms that DFT began to relax": 4}, "its_clusters_with_outer_waters": [{"hydrogen_bonds_given_to_the_outer_waters": 1, "hydrogen_bonds_taken_from_them": 3, "ωB97M-V_charge_on_them_e": -0.17, "ωB97M-V_chemical_potential_less_that_with_no_outer_waters_kJ_per_mol": 5.1}, {"hydrogen_bonds_given_to_the_outer_waters": 2, "hydrogen_bonds_taken_from_them": 3, "ωB97M-V_charge_on_them_e": -0.16, "ωB97M-V_chemical_potential_less_that_with_no_outer_waters_kJ_per_mol": 7.3}, {"hydrogen_bonds_given_to_the_outer_waters": 1, "hydrogen_bonds_taken_from_them": 2, "ωB97M-V_charge_on_them_e": -0.12, "ωB97M-V_chemical_potential_less_that_with_no_outer_waters_kJ_per_mol": 11.8}]}, {"species": "[Pt(C₂H₇NO)₂]²⁺", "spin": "singlet", "spins_tried": ["singlet"], "coordination_number": 4, "shape": "square planar", "opposite_each_other": ["alcohol OH of C₂H₇NO and amine N of C₂H₇NO", "alcohol OH of C₂H₇NO and amine N of C₂H₇NO"], "bonds_to_the_centre": [{"donor": "amine N of C₂H₇NO", "B3LYP-D4_lengths_Å": [2.031, 2.032], "ωB97M-V_bond_orders": [0.51, 0.51]}, {"donor": "alcohol OH of C₂H₇NO", "B3LYP-D4_lengths_Å": [2.09, 2.09], "ωB97M-V_bond_orders": [0.3, 0.3]}], "ωB97M-V_charges_e": {"Pt": 0.81, "C₂H₇NO, on average": 0.6}, "the_ligands'_movable_protons_are_on": {"alcohol O, bound to the centre": 2}, "most_positive_proton": {"on": "O", "ωB97M-V_charge_e": 0.448, "B3LYP-D4_bond_length_Å": 0.974}, "ωB97M-V_levels_eV": {"highest filled": -9.9, "lowest empty": 0.659}, "ωB97M-V_dipole_D": 2.9, "ωB97M-V_SMD_solvation_energy_kJ_per_mol": -818.6, "CCSD_T1_diagnostic": 0.0135, "B3LYP-D4_zero_point_energy_kJ_per_mol": 542.9, "symmetry_number": 2, "searched": {"relaxations by the learned potential": 220, "constitutions ranked by DFT": 15, "forms that DFT began to relax": 9}, "other_forms": [{"form": "[Pt(C₂H₇NO)₂(H₂O)]²⁺", "spin": "singlet", "shape": "square planar", "donors": {"amine N of C₂H₇NO": 2, "alcohol OH of C₂H₇NO": 1, "H₂O": 1}, "the_ligands'_movable_protons_are_on": {"alcohol O, bound to the centre": 1, "alcohol O": 1}, "free_energy_above_it_with_no_outer_waters_kJ_per_mol": {"ωB97M-V": 8.6, "PBE0-D3(BJ)": 5.3, "r²SCAN-D4": 3.8, "LC-ωPBE-D3(BJ)": 10.5}}, {"form": "[Pt(C₂H₇NO)₂(H₂O)₂]²⁺", "spin": "singlet", "shape": "square planar", "donors": {"amine N of C₂H₇NO": 2, "H₂O": 2}, "the_ligands'_movable_protons_are_on": {"alcohol O": 2}, "free_energy_above_it_with_no_outer_waters_kJ_per_mol": {"ωB97M-V": 23.2, "PBE0-D3(BJ)": 16.5, "r²SCAN-D4": 14.8, "LC-ωPBE-D3(BJ)": 26.5}}], "B3LYP-D4_harmonic_wavenumbers_cm⁻¹": "70 128 134 143 223 248 287 315 334 430 430 494 502 554 575 614 635 769 774 868 880 891 901 990 994 1042 1047 1060 1061 1155 1163 1193 1194 1237 1248 1287 1289 1321 1323 1384 1385 1440 1442 1445 1447 1464 1465 1576 1576 3083 3083 3092 3092 3154 3154 3164 3164 3441 3442 3505 3506 3726 3727", "B3LYP-D4_atoms_Å": "Pt 0.000 0.000 0.000; N 1.467 -1.003 0.985; C 1.652 -0.411 2.344; C 0.292 -0.133 2.936; O -0.423 0.660 1.938; H 1.199 -1.992 1.064; H 2.355 -0.986 0.472; H 2.218 -1.103 2.983; H 2.223 0.520 2.227; H -0.272 -1.060 3.117; H 0.364 0.454 3.861; N 0.461 -0.608 -1.883; C -0.712 -0.383 -2.780; C -1.304 0.969 -2.466; O -1.537 0.979 -1.023; H 0.739 -1.595 -1.911; H 1.271 -0.071 -2.218; H -0.397 -0.432 -3.832; H -1.439 -1.182 -2.584; H -0.610 1.785 -2.715; H -2.265 1.119 -2.975; H -1.371 0.718 2.156; H -1.727 1.882 -0.711", "forms_compared_with_outer_waters": {"about": "Each is from its own search, and as DFT left it. Their free energies are by ωB97M-V and the learned potential's vibrations, and are unsure by about 10 kJ/mol. ", "forms": [{"form": "[Pt(C₂H₇NO)₂]²⁺", "spin": "singlet", "shape": "square planar", "donors": {"amine N of C₂H₇NO": 2, "alcohol OH of C₂H₇NO": 2}, "the_ligands'_movable_protons_are_on": {"alcohol O, bound to the centre": 2}, "free_energy_kJ_per_mol": 0}, {"form": "[Pt(C₂H₇NO)₂(H₂O)₂]²⁺", "spin": "singlet", "shape": "square planar", "donors": {"amine N of C₂H₇NO": 2, "H₂O": 2}, "the_ligands'_movable_protons_are_on": {"alcohol O": 2}, "free_energy_kJ_per_mol": 6}, {"form": "[Pt(C₂H₇NO)₂(H₂O)]²⁺", "spin": "singlet", "shape": "square planar", "donors": {"amine N of C₂H₇NO": 2, "alcohol OH of C₂H₇NO": 1, "H₂O": 1}, "the_ligands'_movable_protons_are_on": {"alcohol O, bound to the centre": 1, "alcohol O": 1}, "free_energy_kJ_per_mol": 7}]}, "its_clusters_with_outer_waters": [{"hydrogen_bonds_given_to_the_outer_waters": 6, "hydrogen_bonds_taken_from_them": 1, "ωB97M-V_charge_on_them_e": 0.42, "B3LYP-D4_bonds_to_the_centre_Å": {"amine N of C₂H₇NO": [2.028, 2.037], "alcohol OH of C₂H₇NO": [2.082, 2.09]}, "ωB97M-V_chemical_potential_less_that_with_no_outer_waters_kJ_per_mol": -32.6}], "the_first_cluster's_B3LYP-D4_atoms_Å": "Pt 0.000 0.000 0.000; N 1.310 -1.191 1.007; C 1.408 -0.792 2.441; C 0.064 -0.276 2.905; O -0.334 0.717 1.926; H 0.991 -2.173 0.936; H 2.246 -1.119 0.578; H 1.727 -1.651 3.048; H 2.162 0.000 2.521; H -0.693 -1.074 2.935; H 0.136 0.206 3.890; N 0.404 -0.680 -1.867; C -0.769 -0.419 -2.741; C -1.247 0.992 -2.485; O -1.394 1.152 -1.048; H 0.645 -1.689 -1.880; H 1.227 -0.153 -2.202; H -0.494 -0.547 -3.799; H -1.551 -1.148 -2.488; H -0.509 1.727 -2.844; H -2.217 1.184 -2.964; H -1.243 1.146 2.132; H -1.319 2.155 -0.831; O -1.055 3.650 -0.689; H -0.082 3.664 -0.850; H -1.154 3.936 0.251; O 0.410 -3.954 0.849; H 0.987 -4.601 1.324; H -0.501 -4.192 1.077; O 0.919 -3.525 -1.822; H 0.760 -3.749 -0.874; H 1.842 -3.772 -1.985; O -1.490 6.749 3.055; H -1.238 6.832 3.989; H -0.997 7.455 2.607; O -1.075 4.252 1.992; H -1.174 5.151 2.387; H -0.136 3.985 2.096; O 1.444 2.961 1.783; H 1.524 3.138 0.815; H 0.890 2.156 1.838; O 1.675 3.422 -0.946; H 2.235 4.172 -1.197; H 2.057 2.630 -1.406; O -2.495 1.994 2.355; H -2.848 1.900 3.253; H -2.085 2.898 2.318; O 3.988 1.866 1.898; H 3.085 2.267 1.943; H 4.160 1.532 2.792; O 3.847 -0.097 0.009; H 3.947 0.589 0.719; H 4.730 -0.473 -0.118; O 2.696 1.170 -2.105; H 3.340 1.323 -2.812; H 3.196 0.709 -1.382; O 2.061 -5.716 2.145; H 2.647 -5.275 2.780; H 2.662 -6.169 1.533"}], "run_times": ["a search by a learned potential (OrbMol-v2, with a cheap continuum), with single points and forces by B3LYP-D4 in C-PCM water in PySCF, 2 runs (21 to 24 atoms): 247 to 464 s each on 8 vCPUs (AMD EPYC, Intel Xeon).", "relaxation of the likeliest forms by B3LYP-D4 in C-PCM water, in PySCF, 2 runs (21 to 29 atoms): 332 to 705 s each on 8 vCPUs (AMD EPYC, Intel Xeon).", "a search by a learned potential (OrbMol-v2, with a cheap continuum), with single points by B3LYP-D4 in C-PCM water in PySCF, 2 runs (3 to 11 atoms): 18 to 53 s each on 8 vCPUs (AMD EPYC).", "relaxation of the likeliest forms by B3LYP-D4 in C-PCM water, in PySCF, 2 runs (3 to 11 atoms): 17 to 141 s each on 4 vCPUs (AMD EPYC, Intel Xeon).", "vibrations by B3LYP-D4 in C-PCM water, in PySCF, 2 runs (3 to 11 atoms): 5 to 93 s each on 4 vCPUs (AMD EPYC).", "def2-TZVPD single points in PySCF, in four functionals in SMD water, and in ωB97M-V also in C-PCM and a vacuum, 12 runs (3 to 29 atoms): 11 to 1,276 s each on 4 vCPUs (AMD EPYC, Intel Xeon).", "vibrations by B3LYP-D4 in C-PCM water, in PySCF, 5 runs (18 to 29 atoms): 204 to 1,158 s each on 16 vCPUs (AMD EPYC, Intel Xeon).", "a search of outer waters by a learned potential (OrbMol-v2, with a cheap continuum), 8 runs (47 to 65 atoms): 714 to 1,679 s each on 32 vCPUs (AMD EPYC).", "relaxation with outer waters by B3LYP-D4 in C-PCM water, in PySCF, 8 runs (47 to 65 atoms): 538 to 2,084 s each on 16 vCPUs (AMD EPYC, Intel Xeon).", "def2-TZVPD single points in PySCF, in three functionals in SMD water, 5 runs (47 to 57 atoms): 525 to 1,186 s each on 16 vCPUs (AMD EPYC, Intel Xeon).", "vibrations with outer waters by B3LYP-D4 in C-PCM water, in PySCF, 8 runs (47 to 59 atoms): 1,372 to 3,464 s each on 32 vCPUs (AMD EPYC, Intel Xeon).", "a search by a learned potential (OrbMol-v2, with a cheap continuum), with single points and forces by B3LYP-D4 in C-PCM water in PySCF (32 atoms): 459 s on 16 vCPUs (Intel Xeon).", "def2-TZVPD single points in PySCF, in three functionals in SMD water, 3 runs (59 to 65 atoms): 745 to 1,120 s each on 32 vCPUs (AMD EPYC)."]}